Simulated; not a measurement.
{"formula": "Mg2AgGa2", "space_group": "C2/m", "property": "optical response and colour of a metal", "method": {"name": "r²SCAN", "program": "dft", "known_error": "In our tests on 21 metals, its reflectance near 633 nm missed the measured one by 4 percentage points in the median, but by 19 to 28 in copper, TiN and AuAl₂, and in an earlier test by 38 in VN."}, "notes": ["The spectrum is that of independent particles, without local fields or spin–orbit coupling. The free electrons' damping isn't calculated, but taken as 0.1 eV. The transitions between bands are smeared by 0.1 eV, and their lifetimes, which would smooth peaks and dips, are left out.", "A reflectance is a flat surface's at normal incidence, and the colour is that of its mirror reflection in daylight. They and ε are means over polarisations. The film is free-standing and has that mean ε, and the sunlight is AM1.5G. The sphere is far smaller than the wavelength, and a value for a range is a mean over photon energy. The dip is the lowest clear local minimum from 390 to 750 nm, and its place is only rough.", "r²SCAN puts the filled d bands of Ag too high, so any transitions from them begin too low, in a true metal by some tenths of an eV.", "The lowest plasmon is taken as the first energy at which ε₁ rises through zero with an ε₂ under 2, or under 5 if that zero is sharp. The strongest peak of energy loss can lie far higher. Over 8 eV ε₁ often grazes zero, so the plasmon can be many eV wide, and another zero could have counted. Its energy hasn't been tested against measurement."], "structure": {"cell": {"a": 9.895, "b": 4.405, "c": 9.321, "beta": 111.92}, "sites": [["Mg", "4i", 0.0317, 0, 0.3417], ["Mg", "4i", 0.1689, 0, 0.0828], ["Ag", "4i", 0.2745, 0, 0.6544], ["Ga", "4i", 0.3717, 0, 0.3982], ["Ga", "4i", 0.4652, 0, 0.1229]], "relaxed_in": "r²SCAN", "starting_structure": "a calculated one from the Alexandria database"}, "values": {"unscreened_plasma_energy_of_free_electrons_eV": 6.52, "least_unscreened_plasma_energy_over_polarisations_eV": 5.76, "polarisation_of_plasmon_and_onset": "in the direction in which the crystal conducts best", "lowest_plasmon_eV": 12.32, "interband_onset_eV": null, "reflectance_percent": {"450 nm": 73, "550 nm": 68, "633 nm": 64, "650 nm": 64}, "permittivity_at_633_nm": {"ε1": -4.8, "ε2": 26}, "dip_in_reflectance": {"wavelength_nm": 740, "reflectance_percent": 62}, "interband_ε2": {"0.5 eV": 65, "0.75 eV": 46, "1 eV": 33, "1.25 eV": 24, "1.5 eV": 21, "2 eV": 26, "3 eV": 13, "5 eV": 2.8}, "plasmonic_quality_−ε1/ε2_at_633_nm": 0.19, "colour_CIELAB": {"L*": 86, "a*": -1, "b*": -4, "C*": 5}, "sunlight_absorbed_by_an_opaque_piece_percent": 28, "daylight_through_a_10_nm_film_percent": 15, "width_of_hyperbolic_range_eV": 0.0, "absorption_of_a_small_sphere_in_water_um2_per_um3": {"400 to 700 nm": 9.0, "700 to 1350 nm": 4.5}, "mean_interband_ε2_from_800_to_2500_nm": 35}, "ground_state": {"method": "r²SCAN", "program": "dft", "energy_above_hull_meV_per_atom": 42, "magnetic_order": "none"}, "notes_on_the_results": {"notes": ["The free electrons' plasma energy is 6.52 eV (7.5 at 15° from c, 6.2 along b and 5.8 at 37° from a). The plasmon is given for light polarised in the direction in which the crystal conducts best. With the transitions between bands, the lowest plasmon lies at 12.32 eV, where that polarisation's ε₁ rises through zero and ε₂, with the free electrons' part, is 0.53.", "Up to 8 eV, the mean ε₂ of the transitions between bands has a local peak of 28 at 2.3 eV. For light polarised in the direction in which the crystal conducts best, the ε₂ of the transitions between bands is already over 1 at 0.3 eV, the lowest energy that is looked at, so no onset is given. A clear window, in which it stays under 1 just above the plasmon, is looked for only where the plasmon lies under 5 eV.", "At 633 nm, by axis, ε is −22 + 20i at 13° from c, 3.5 + 27i along b and 4.2 + 32i at 35° from a. Depending on the polarisation, the reflectance runs from 56 to 78%, a contrast of 21 points by the unrounded values.", "The absorption of a small sphere of it in water has no strong, clear peak between 0.5 and 5 eV, but rises to 132 μm² per μm³ by 5 eV. The sphere's plasmon needs ε₁ near −3.5 and a small ε₂.", "From 1.54 eV to 2.24 eV, ε₁ is negative for one polarisation and positive for another. But to count as hyperbolic it has to be larger in size than ε₂ in both, and no such range is 0.05 eV wide. Within that stretch it comes nearest at 1.76 eV, where ε is −27 + 20i at 15° from c and 8.1 + 24i at 37° from a."]}, "run_times": {"this_property": ["r²SCAN single point with independent-particle optics (10 atoms, 320 k-points, 160-point k-mesh for the optics, 122 bands, k·p interpolation between the k-points): 76 s on 16 vCPUs (Intel Xeon)."]}}